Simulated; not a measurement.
{"formula": "Ca2NiTaO6", "space_group": "P2_1/m", "property": "magnetic moments under pressure", "method": {"name": "r²SCAN+U (U = 2.4 eV on Ni), from cells of slightly less and more volume with the shape and atoms relaxed, at 0 K", "program": "dft", "known_error": "In our tests of r²SCAN on three strongly magnetic metals, the net moment's fall with pressure was within 12% of the measured one in two of them, but three times too small in YFe₂, and in 29 crystals whose d ln m/d ln V was 1 or more, another meta-GGA found no magnetic order in half, and typically differed by a factor of two in the rest."}, "notes": ["The values leave out spin–orbit coupling.", "The remaining notes are on the crystal's structure and ground state.", "r²SCAN+U can choose the wrong magnetic order, or give one to a crystal that really has none."], "caution": "The crystal's structure or ground state is in some doubt; see the notes after the results.", "structure": {"cell": {"a": 5.389, "b": 7.674, "c": 5.543, "beta": 91.02}, "sites": [["Ca", "2e", 0.0096, 0.25, 0.4349], ["Ca", "2e", 0.4821, 0.25, 0.9599], ["Ni", "2a", 0, 0, 0], ["Ta", "2d", 0.5, 0, 0.5], ["O", "2e", 0.5886, 0.25, 0.5265], ["O", "2e", 0.9078, 0.25, 0.0253], ["O", "4f", 0.2115, 0.043, 0.7025], ["O", "4f", 0.2944, 0.046, 0.2104]], "relaxed_in": "r²SCAN+U (U = 2.4 eV on Ni)", "starting_structure": "a calculated one from the Alexandria database"}, "values": {"log_moment_slope_with_log_volume": 1.79, "hydrostatic_bulk_modulus_GPa": 159}, "ground_state": {"method": "r²SCAN+U", "program": "dft", "energy_above_hull_meV_per_atom": 45, "magnetic_order": "ferromagnetic", "kind_of_order_is_decided_in_this_method": false}, "notes_on_the_results": {"notes": ["With 2% less and more volume (steps of 0.02 in ln V), and the shape and atoms relaxed, in the same magnetic order, the pressure changes by +3.35 and −3.02 GPa, which is a bulk modulus of 159 GPa. Each 1% of volume changes a by 0.37%, b by 0.23% and c by 0.40%, and the angles too.", "The integral of the spin density's size, which is 0.17 μB per atom, changes by −3.48% when squeezed and by +3.67% when stretched, so d ln m/d ln V is 1.79. The net moment doesn't change.", "The remaining notes are on the crystal's structure and ground state.", "The magnetic order is undecided, since the lowest states are too close to rank with confidence.", "The crystal comes out as a metal with its U, which suits insulators: a U favours moments, and an order of charges or orbitals that would open a gap can be missed."]}, "run_times": {"this_property": ["r²SCAN+U relaxation in a fixed cell, 7 runs (20 atoms, 392 k-points, spin-polarised): from 64 s (2 steps) to 2.2 min (5 steps) on 16 vCPUs (AMD EPYC), summing to 10 min."]}}